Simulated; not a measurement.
{"formula": "MgZnTi2O6", "space_group": "R3", "property": "phonon spectrum", "method": {"name": "harmonic phonons by finite displacements in r²SCAN", "program": "The DFT code for the forces and phonopy 4.13 for the interpolation, with our own scripts for the force constants and sums", "known_error": "In our tests of r²SCAN on insulators without moments, the highest optical frequency at Γ, without any longitudinal shift, was typically 1.3% from the measured one (91 crystals) and the entropy at 298 K 1.2% (62), with nine in ten within about 6 and 4%, but one soft polar mode was 30% too low."}, "notes": ["The force constants are from frozen waves at 8 distinct wavevectors, on a superlattice that is at least 14 Å across.", "The LO–TO splitting is from Born charges and ε∞ found by perturbation theory with r²SCAN.", "The optical frequencies at Γ are without the shift of the longitudinal modes.", "The sums over the modes are given whether or not the crystal survives to each temperature, and leave out anharmonicity and thermal expansion.", "An instability between the calculated wavevectors could be missed, as could a weak one to a uniform strain.", "The Debye temperature is that of a Debye spectrum with the same mean frequency, and can lie far from the usual one, which rests on the sound waves.", "The dispersion's lines are in the reciprocal axes of the conventional cell, and run from Γ up to the wave that doubles the primitive cell. A point with * is interpolated, which is least sure for the lowest branches, and can make a real mode imaginary. At ζ = 0 the longitudinal modes have their shift for that direction.", "Wavevectors q are in the reciprocal axes of the conventional cell.", "The remaining notes are on the crystal's structure and ground state.", "In a wide-gap oxide of Ti, V, Nb, Ta, Mo or W, the gap in r²SCAN is typically 0 to 15% below the measured edge of absorption, by our tests."], "structure": {"cell": {"a": 5.06, "c": 13.89}, "sites": [["Mg", "3a", 0, 0, 0], ["Zn", "3a", 0, 0, 0.2847], ["Ti", "3a", 0, 0, 0.4995], ["Ti", "3a", 0, 0, 0.7895], ["O", "9b", 0.0167, 0.6482, 0.0669], ["O", "9b", 0.0399, 0.3506, 0.5592]], "relaxed_in": "r²SCAN", "starting_structure": "a calculated one from the Materials Project"}, "values": {"has_imaginary_modes": false, "highest_frequency_cm-1": 791, "optical_frequencies_at_gamma_cm-1": [151, 187, 187, 239, 271, 271, 286, 286, 305, 315, 315, 342, 342, 395, 404, 432, 432, 478, 478, 487, 505, 535, 535, 633, 633, 697, 710], "highest_longitudinal_frequency_at_gamma_cm-1": 791, "frequencies_at_zone_boundary_cm-1": {"q = (0, 0, 3/2)": [108, 108, 153, 153, 155, 215, 235, 255, 255, 295, 295, 310, 336, 336, 368, 374, 374, 391, 391, 421, 485, 485, 503, 581, 581, 594, 594, 613, 705, 772], "q = (0, 1/2, 1)": [110, 132, 143, 161, 187, 210, 231, 241, 264, 275, 295, 299, 325, 338, 350, 369, 385, 391, 413, 421, 458, 468, 510, 526, 594, 616, 636, 678, 724, 744], "q = (1/2, 0, 1/2)": [112, 120, 139, 145, 167, 209, 224, 259, 276, 280, 308, 313, 327, 335, 344, 356, 374, 404, 429, 434, 446, 473, 478, 524, 569, 588, 662, 684, 722, 772]}, "dispersion_cm-1": {"(ζ, 0, 0)": {"ζ = 0": [0, 0, 0, 151, 187, 193, 239, 271, 276, 286, 300, 305, 315, 336, 342, 377, 395, 404, 432, 477, 478, 485, 487, 505, 535, 632, 633, 697, 710, 791], "ζ = 3/4": [95, 116, 140, 164, 183, 204, 227, 247, 263, 289, 295, 309, 332, 344, 348, 360, 384, 392, 419, 442, 459, 476, 510, 547, 571, 588, 638, 650, 719, 765], "ζ = 3/2": [110, 132, 143, 161, 187, 210, 231, 241, 264, 275, 295, 299, 325, 338, 350, 369, 385, 391, 413, 421, 458, 468, 510, 526, 594, 616, 636, 678, 724, 744]}, "(ζ, ζ, 0)": {"ζ = 0": [0, 0, 0, 151, 187, 193, 239, 271, 276, 286, 300, 305, 315, 336, 342, 377, 395, 404, 432, 477, 478, 485, 487, 505, 535, 632, 633, 697, 710, 791], "ζ = 1/3*": [102, 131, 141, 148, 178, 206, 221, 243, 275, 286, 303, 322, 333, 345, 351, 357, 374, 387, 411, 422, 456, 480, 485, 507, 576, 609, 655, 691, 734, 748], "ζ = 1/2": [110, 132, 143, 161, 187, 210, 231, 241, 264, 275, 295, 299, 325, 338, 350, 369, 385, 391, 413, 421, 458, 468, 510, 526, 594, 616, 636, 678, 724, 744]}, "(0, 0, ζ)": {"ζ = 0": [0, 0, 0, 176, 187, 187, 243, 271, 271, 286, 286, 315, 315, 342, 342, 376, 401, 405, 432, 432, 478, 478, 487, 535, 535, 613, 633, 633, 710, 766], "ζ = 3/4*": [65, 66, 128, 165, 181, 190, 231, 244, 270, 295, 296, 318, 330, 349, 352, 359, 378, 412, 418, 421, 480, 481, 496, 548, 549, 616, 620, 623, 703, 773], "ζ = 3/2": [108, 108, 153, 153, 155, 215, 235, 255, 255, 295, 295, 310, 336, 336, 368, 374, 374, 391, 391, 421, 485, 485, 503, 581, 581, 594, 594, 613, 705, 772]}}, "density_of_states": {"bin_width_cm-1": 40, "percent_of_modes": [0, 1, 4, 7, 5, 6, 7, 9, 10, 9, 6, 7, 5, 2, 4, 4, 3, 3, 4, 2]}, "mean_frequency_cm-1": 382, "mean_frequency_by_element_cm-1": {"Mg": 314, "Zn": 166, "Ti": 327, "O": 448}, "debye_temperature_of_the_mean_frequency_K": 733, "widest_gap_cm-1": 6, "branch_groups": [{"branches": 29, "range_cm-1": [0, 736], "kinetic_energy_percent": {"O": 59, "Ti": 20, "Mg": 10, "Zn": 10}}, {"branches": 1, "range_cm-1": [742, 791], "kinetic_energy_percent": {"O": 78, "Ti": 21}}], "zero_point_energy_meV_per_atom": 71.1, "vibrational_free_energy_meV_per_atom": {"50 K": 71, "100 K": 70, "200 K": 63, "298 K": 50, "600 K": -27, "1000 K": -184}, "vibrational_entropy_J_per_K_mol_atoms": {"50 K": 0.6, "100 K": 3.0, "200 K": 10.0, "298 K": 16.6, "600 K": 31.4, "1000 K": 43.5}, "isochoric_heat_capacity_J_per_K_mol_atoms": {"50 K": 1.6, "100 K": 6.2, "200 K": 14.2, "298 K": 18.6, "600 K": 23.0, "1000 K": 24.2}, "isochoric_specific_heat_at_298_K_J_per_g_K": 0.66, "mean_on_site_force_constant_N_per_m": {"Mg": 155, "Zn": 132, "Ti": 390, "O": 215}, "rms_displacement_along_one_axis_at_298_K_Å": {"Mg": 0.073, "Zn": 0.079, "Ti": 0.064, "O": 0.072}, "rms_displacement_along_one_axis_at_0_K_Å": {"Mg": 0.05, "Zn": 0.043, "Ti": 0.038, "O": 0.053}, "rms_displacement_by_axis_at_298_K_Å": {"Mg": {"c": 0.073, "perpendicular to c": 0.073}, "Zn": {"c": 0.087, "perpendicular to c": 0.075}, "Ti": {"c": 0.064, "perpendicular to c": 0.064}, "O": {"c": 0.076, "perpendicular to c": 0.07}}}, "ground_state": {"method": "r²SCAN", "program": "dft", "energy_above_hull_meV_per_atom": 4, "magnetic_order": "none"}, "notes_on_the_results": {"notes": ["The zone's boundary is listed only where a wave doubles the cell. The softest mode there has 39% of its kinetic energy on Ti, 34% on Zn and 27% on O, and moves the atoms mostly perpendicular to c."]}, "run_times": {"this_property": ["r²SCAN single point, 93 runs: from 11 s (10 atoms, 128 k-points) to 47 s (20 atoms, 64 k-points) on 4 vCPUs, summing to 43 min.", "r²SCAN single point, 120 runs (40 atoms, 32 k-points): 10 to 57 s each on 16 vCPUs, summing to 55 min.", "r²SCAN DFPT permittivity and Born charges with their ground state (10 atoms, 98 k-points, further k-points of its own for the field's response): 7 s on 16 vCPUs (AMD EPYC).", "phonopy, phonon spectrum and thermal properties from given force constants (10 atoms): 7 s on 4 vCPUs (AMD EPYC).", "phonopy, phonon density of states from given force constants (10 atoms): 4 s on 4 vCPUs (AMD EPYC).", "phonopy, phonon dispersion from given force constants (10 atoms): 2 s on 4 vCPUs (AMD EPYC).", "Together these used 18 vCPU-hours."]}}